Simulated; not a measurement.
{"material": "bilayer AgBiP₂Se₆", "family": "van der Waals bilayers", "design": {"layer": "AgBiP2Se6"}, "joint": "bilayer AgBiP₂Se₆", "method": "Two layers in vacuum, at 0 K, with their atoms and lattice relaxed in r²SCAN+rVV10 (PAW, 500 eV, and 700 eV for the lattice). They are also pressed up to 1.2 Å closer and relaxed again, and the lower minimum is kept. Stiffnesses are those between the layers' centres of mass, with each plane of atoms free to move as a whole, and that for shear is the mean of two directions. The parted layers keep the joint's lattice. Where a crystal has two unlike gaps that alternate, only one is calculated. Band gaps are found on a k-mesh, where any spin–orbit shift is r²SCAN's, and any shift to HSE06 is interpolated from a mesh that may be coarser. Energies and forces have no spin–orbit coupling or dipole correction. No other stacking, magnetic order or charge-density wave is sought.", "check_against_measurements": {"summary": "Against the shear modes of few-layer graphene, hBN and 18 stacks of chalcogenides, measured by Raman scattering or pump and probe, the mean shear stiffness was 38% off in a change between two of them, and it met the check's bar only without Bi₂Te₃ (Zhao et al., 2014), which had been set aside beforehand. It was too low in every case, and by 26 to 62% in the tellurides, among them MnBi₂Te₄ (Bartram et al., 2022), the only magnet or ternary, and one crystal's softer direction was threefold off (Froehlicher et al., 2017). Against breathing modes the normal stiffness was too low in 17 of 20 crystals, and most of its error is from Bi₂Te₃ and MnBi₂Te₄, whose measurements others contradict. The gap was 0.15 Å wider on average than 26 bulk crystals' (Crystallography Open Database), or 0.08 Å without the four whose outermost atoms are pnictogens. The work of separation missed its bar, and at 0.19 J/m² off in a change did no better than predicting none.", "properties": {"shear stiffness": {"bar": "met", "least_change_taken_as_resolved": "40%"}, "normal stiffness": {"bar": "missed, with an error in a change of 76% on all 20 crystals, against a bar of 28%, and 104% for predicting no change", "least_change_taken_as_resolved": "80%"}, "gap between the layers": {"bar": "missed, with an error in a change of 0.33 Å, against a bar of 0.15, and 0.64 for predicting no change", "least_change_taken_as_resolved": "0.35 Å"}}, "failed": {"work of separation": "an error in a change of 0.19 J/m², against a bar of 0.10 and 0.19 for predicting no change"}}, "start": "The layers began as they lie in a library's structure of the crystal, which a learned potential had relaxed. Their gap began at 3.54 Å. Once relaxed, they were pressed 1.2 Å closer and relaxed again, which led to the same energy, within 0.002 J/m².", "spins": "The calculation has no spin polarisation.", "k_mesh": [10, 10], "values": {"normal_stiffness_GPa_per_nm": 40.9, "breathing_mode_per_cm": 24.9, "breathing_mode_share_of_rigid_motion": 0.99, "shear_stiffness_GPa_per_nm": 18.1, "shear_modes_per_cm": [16.6, 16.6], "gap_between_outermost_nuclei_angstrom": 3.08, "nearest_atoms": "Se–Se", "nearest_distance_angstrom": 3.78, "work_of_separation_J_per_m2": 0.261, "rigid_pull_angstrom_and_J_per_m2": [[-0.367, 0.041], [-0.187, 0.0091], [-0.007, 0.0], [0.173, 0.0057], [0.353, 0.0204], [0.533, 0.0398], [0.713, 0.0612], [0.893, 0.0828], [1.073, 0.1032]], "one_layer_as_it_lies_in_the_joint": {"method": "HSE06 plus r²SCAN's spin–orbit shift", "band_gap_eV": 1.98}, "bilayer": {"method": "HSE06 plus r²SCAN's spin–orbit shift", "band_gap_eV": 1.86}}, "structure_before_relaxing": {"lattice_angstrom": [[6.7551, 0.0, 0.0], [-3.3775, 5.8501, 0.0], [0.0, 0.0, 25.92]], "symbols": ["Ag", "Se", "Se", "Se", "Se", "Se", "Se", "Bi", "P", "P", "Ag", "Bi", "Se", "Se", "Se", "Se", "Se", "Se", "P", "P"], "positions_angstrom": [[0.0, 0.0, 9.839], [5.48, 2.081, 11.192], [2.213, 3.705, 11.192], [4.232, 3.896, 7.594], [1.265, 1.717, 7.594], [4.635, 0.237, 7.594], [2.44, 0.064, 11.192], [0.0, 3.9, 9.201], [3.378, 1.95, 10.485], [3.378, 1.95, 8.197], [3.378, 1.95, 16.081], [0.0, 3.9, 16.719], [1.276, 5.719, 14.728], [2.112, 0.233, 18.326], [0.938, 1.886, 14.728], [2.523, 3.904, 18.326], [-2.213, 4.095, 14.728], [5.497, 1.713, 18.326], [0.0, 0.0, 15.435], [0.0, 0.0, 17.723]], "layer": [0, 0, 0, 0, 0, 0, 0, 0, 0, 0, 1, 1, 1, 1, 1, 1, 1, 1, 1, 1]}, "structure": {"lattice_angstrom": [[6.6613, 0.0, 0.0], [-3.3307, 5.7689, 0.0], [0.0, 0.0, 25.92]], "symbols": ["Ag", "Se", "Se", "Se", "Se", "Se", "Se", "Bi", "P", "P", "Ag", "Bi", "Se", "Se", "Se", "Se", "Se", "Se", "P", "P"], "positions_angstrom": [[0.0, 0.0, 10.021], [5.411, 2.038, 11.423], [2.191, 3.667, 11.423], [4.166, 3.852, 7.855], [1.242, 1.682, 7.855], [4.584, 0.235, 7.855], [2.39, 0.064, 11.423], [0.0, 3.846, 9.457], [3.331, 1.923, 10.721], [3.331, 1.923, 8.453], [3.331, 1.923, 15.906], [0.0, 3.846, 16.47], [1.251, 5.654, 14.504], [2.088, 0.241, 18.072], [0.941, 1.859, 14.504], [2.495, 3.84, 18.072], [-2.191, 4.025, 14.504], [5.408, 1.688, 18.072], [0.0, 0.0, 15.206], [0.0, 0.0, 17.474]], "layer": [0, 0, 0, 0, 0, 0, 0, 0, 0, 0, 1, 1, 1, 1, 1, 1, 1, 1, 1, 1]}, "run_times": ["r²SCAN+rVV10 relaxation of the lattice in the DFT code, 2 runs (20 atoms): 235 to 317 s each on 16 vCPUs (AMD EPYC).", "r²SCAN+rVV10 relaxation, 3 runs (10 to 20 atoms): 14 to 127 s each on 16 vCPUs (AMD EPYC).", "r²SCAN+rVV10 single points, 9 runs (20 atoms): 196 to 1,011 s each on 16 vCPUs (AMD EPYC).", "r²SCAN+rVV10 band edges, 4 runs (10 to 20 atoms): 13 to 40 s each on 16 vCPUs (AMD EPYC, Intel Xeon).", "r²SCAN spin–orbit band edges (10 atoms): 164 s on 16 vCPUs (Intel Xeon).", "HSE06 band edges, 2 runs (10 to 20 atoms): 101 to 131 s each on 16 vCPUs (AMD EPYC).", "r²SCAN spin–orbit band edges (20 atoms): 56 s on 60 vCPUs (AMD EPYC)."]}